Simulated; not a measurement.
{"formula": "Mn2Pd3Ag", "space_group": "P4/mmm", "property": "Bader charges", "method": {"name": "r²SCAN, with Bader's analysis of the density", "program": "our DFT code", "known_error": "In our tests on over 100 crystals, our DFT code's and VASP's mean charges of an element differed by 0.01 e in the median, and by about 0.3 e at most, in perchlorates, where our DFT code's match a calculation with all the electrons."}, "notes": ["Sites are numbered by element in the order of the structure's list, and are given only where an element's atoms differ by 0.05 e or more.", "A Bader charge is not an oxidation state: in a salt it's usually smaller, and in an alloy it also counts how the atoms share the space.", "Our own script averages the atoms' charges, and gives any maximum of the density on a bond between two like atoms of a non-metal or metalloid to those atoms.", "Electrons between the atoms, as in an electride, count as an atom's unless the density has a maximum there.", "The remaining notes are on the crystal's structure and ground state.", "r²SCAN can give a metal moments that are too large, or that the real one lacks, and can choose the wrong order.", "r²SCAN's large moments on Mn made several metals' volumes over 5% too large in our tests."], "values": {"mean_charges_e": {"Mn": 0.82, "Pd": -0.57, "Ag": 0.07}, "charges_of_unlike_sites_e": {"Pd1": -0.75, "Pd2": -0.48}, "mean_basin_volumes_Å3": {"Mn": 11.2, "Pd": 17.5, "Ag": 16.2}}, "structure": {"cell": {"a": 2.865, "c": 11.105}, "sites": [["Mn", "2g", 0, 0, 0.1634], ["Pd", "1c", 0.5, 0.5, 0], ["Pd", "2h", 0.5, 0.5, 0.3179], ["Ag", "1b", 0, 0, 0.5]], "relaxed_in": "r²SCAN", "starting_structure": "a calculated one from the Alexandria database"}, "ground_state": {"method": "r²SCAN", "program": "our DFT code", "energy_above_hull_meV_per_atom": 5, "magnetic_order": "antiferromagnetic"}, "run_times": {"this_property": ["Our DFT code, r²SCAN single point with Bader charges (12 atoms, 486 k-points, spin-polarised): 35 s on 16 vCPUs (Intel Xeon)."]}}